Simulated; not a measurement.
{"formula": "MnB", "space_group": "Pnma", "property": "relaxed structure and ground state", "method": {"name": "SCAN", "program": "VASP 6.6.1", "in_general": "The crystal is relaxed with density functional theory in VASP, a plane-wave PAW code, using SCAN, a meta-GGA functional, with spin. DFT starts from a learned potential's guess (PET-MAD or PET-OMat) where that lies near the starting structure, and from the starting structure too where the guess goes far. A few collinear magnetic orders are tried wherever a moment survives, and the relaxation keeps the starting symmetry unless such an order lowers it. All this is at 0 K, for perfectly ordered crystals, without zero-point energy, spin–orbit coupling, a Hubbard U or long-range dispersion forces. VASP gives the energies, forces and stresses, and our own optimiser moves the atoms and the cell, with the stress corrected for the finite cutoff."}, "values": {"volume_Å3_per_atom": 8.27, "density_g_per_cm3": 6.6, "formation_energy_eV_per_atom": -0.428, "band_gap_eV": 0.0, "magnetic_order": "ferromagnetic", "net_spin_moment_μB_per_formula_unit": 2.06, "largest_atomic_spin_moment_μB": 2.12}, "structure": {"cell": {"a": 5.467, "b": 2.955, "c": 4.094}, "sites": [["Mn", "4c", 0.1743, 0.25, 0.1221], ["B", "4c", 0.0337, 0.25, 0.6154]], "relaxed_in": "SCAN", "starting_structure": "a measured one from the Crystallography Open Database", "before_relaxation": {"space_group": "Pnma", "cell": {"a": 5.563, "b": 2.977, "c": 4.147}, "sites": [["Mn", "4c", 0.1759, 0.25, 0.1208], ["B", "4c", 0.0341, 0.25, 0.6128]]}}, "measured": ["Measured at 300 K: a = 5.563 Å, b = 2.977 Å and c = 4.147 Å (Bocarsly et al., Chemistry of Materials, 2019; COD 4003013). The relaxed volume is 3.7% smaller. In the measured cell, the relaxed fractional coordinates put every atom within 0.02 Å of its measured place."], "notes_on_the_results": {"notes": ["Relaxed MnB: space group Pnma, 8 atoms in the primitive cell, 8.27 Å³ per atom, 6.60 g/cm³", "Neighbours: Mn has 7 B at 2.15 to 2.21 Å and 10 Mn at 2.61 to 2.96 Å. B has 2 B at 1.79 Å (111° apart) and 7 Mn at 2.15 to 2.21 Å.", "Formation energy: −0.428 eV per atom, from antiferromagnetic δ-Mn (space group Im-3m, not its usual form) and α-rhombohedral B (space group R-3m).", "Magnetism: ferromagnetic, with a net moment of 2.06 μB per formula unit (μ₀M = 1.453 T). The moments within atomic spheres, whose radii are about 0.4 of each atom's shortest bond and so grow with it, are Mn 2.12, B −0.13 μB.", "This is the lowest state found from 18 collinear starts. On the structure relaxed from parallel spins, rougher runs with fewer k-points give the states these energies in meV per Mn, by the share of Mn–Mn pairs that are opposed: parallel, 0; none at 2.61 Å, half at 2.66 Å and half at 2.93 Å, +122; half at 2.61 Å, half at 2.66 Å and none at 2.93 Å, +139; half at 2.61 Å, half at 2.66 Å and half at 2.93 Å, +184; all at 2.61 Å, none at 2.66 Å and all at 2.93 Å, +198. With each relaxed and with the full k-points, the best other state lies 101 meV per Mn higher. The list leaves out further states, from +232 up.", "Band gap (SCAN): none, so it is a metal. Its electrons could fill whole bands, but these overlap the next by at least 0.82 eV. The density of states at the Fermi level, averaged over about 0.1 eV, is 0.17 per eV per atom. Its spin polarisation is 27%, in favour of the minority spin."]}, "run_times": {"this_calculation": ["VASP, SCAN single point, 15 runs (8 atoms, light settings): from 2.2 min (360 k-points) to 7.0 min (300 k-points, spin-polarised) on 4 vCPUs (AMD EPYC), summing to 75 min.", "VASP, SCAN single point, 12 runs (spin-polarised): from 5.2 min (8 atoms, 660 k-points) to 14 min (16 atoms, 336 k-points) on 16 vCPUs, summing to 1.8 h.", "The learned potential PET-OMat, finite-difference Hessian to precondition DFT's relaxation, 5 runs: from 9 s (16 atoms) to 13 s (8 atoms) on 4 vCPUs (AMD EPYC), summing to 53 s.", "VASP, SCAN relaxation, 3 runs (spin-polarised): from 12 min (8 atoms, 280 k-points, 4 steps) to 33 min (16 atoms, 160 k-points, 5 steps) on 16 vCPUs, summing to 66 min.", "VASP, SCAN relaxation, 2 runs (16 atoms, spin-polarised, 3 steps): 18 min (350 k-points) and 27 min (336 k-points) on 32 vCPUs (AMD EPYC).", "VASP, SCAN single point with band energies (8 atoms, 660 k-points, bands at 310 k-points, spin-polarised): 10 min on 16 vCPUs (Intel Xeon).", "Together these used 79 vCPU-hours."]}}